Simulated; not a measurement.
{"formula": "C4H6Ag2Mo4N6O13", "space_group": "P-1", "property": "band gap", "method": {"name": "HSE06, without phonons or spin–orbit coupling, but for the values that name the coupling", "program": "dft", "known_error": "In our tests on 25 oxides of early transition metals to which it gave 2 to 4 eV, HSE06 missed the measured gap, mostly an edge of absorption, by 0.4 eV on average, and was usually too wide."}, "notes": ["Coordinates of k are in the reciprocal axes of the conventional cell."], "structure": {"cell": {"a": 7.753, "b": 9.885, "c": 11.444, "alpha": 106.45, "beta": 101.5, "gamma": 101.08}, "sites": [["Ag", "2i", 0.21, 0.0364, 0.4816], ["Ag", "2i", 0.2791, 0.9854, 0.0274], ["Mo", "2i", 0.0217, 0.3775, 0.7382], ["Mo", "2i", 0.2084, 0.3609, 0.0794], ["Mo", "2i", 0.3786, 0.6222, 0.98], ["Mo", "2i", 0.4247, 0.4335, 0.6843], ["C", "2i", 0.0266, 0.2399, 0.3563], ["C", "2i", 0.0662, 0.9834, 0.7625], ["C", "2i", 0.3767, 0.8213, 0.5951], ["C", "2i", 0.5013, 0.041, 0.7174], ["O", "2i", 0.0527, 0.5743, 0.391], ["O", "2i", 0.0785, 0.4749, 0.1535], ["O", "2i", 0.0791, 0.1857, 0.0363], ["O", "2i", 0.1279, 0.7836, 0.2827], ["O", "2i", 0.1806, 0.413, 0.9327], ["O", "2i", 0.2147, 0.2991, 0.691], ["O", "2i", 0.254, 0.7319, 0.0441], ["O", "2i", 0.2753, 0.574, 0.806], ["O", "2i", 0.3372, 0.4849, 0.56], ["O", "2i", 0.3734, 0.3847, 0.2351], ["O", "2i", 0.4086, 0.257, 0.0028], ["O", "2i", 0.4582, 0.5428, 0.1105], ["O", "2i", 0.4635, 0.6932, 0.3704], ["N", "2i", 0.0516, 0.1078, 0.3487], ["N", "2i", 0.1001, 0.7729, 0.7458], ["N", "2i", 0.1618, 0.9145, 0.8224], ["N", "2i", 0.3753, 0.9596, 0.6067], ["N", "2i", 0.4217, 0.04, 0.2259], ["N", "2i", 0.5026, 0.1789, 0.3053], ["H", "2i", 0.0807, 0.0992, 0.7988], ["H", "2i", 0.0962, 0.3426, 0.4312], ["H", "2i", 0.1589, 0.694, 0.7671], ["H", "2i", 0.2939, 0.7236, 0.519], ["H", "2i", 0.4597, 0.2646, 0.2842], ["H", "2i", 0.4618, 0.8416, 0.2465]], "relaxed_in": "r²SCAN+rVV10", "starting_structure": "a measured one from the Crystallography Open Database"}, "values": {"band_gap_eV": 2.7, "gap_type": "direct", "valence_top_at": "zone-boundary point k = (0, 0.5, 0)", "conduction_bottom_at": "zone-boundary point k = (0, 0.5, 0)", "least_direct_gap_eV": 2.7, "band_gap_with_spin_orbit_eV": 2.68}, "ground_state": {"method": "r²SCAN+rVV10", "program": "dft", "energy_above_hull_meV_per_atom": 154, "band_gap_eV": 1.71, "magnetic_order": "none"}, "notes_on_the_results": {"notes": ["The gap with spin–orbit coupling is HSE06's, less the 0.02 eV that the coupling takes from the gap in r²SCAN on this structure."]}, "run_times": {"this_property": ["HSE06 single point with band energies (70 atoms, 12 k-points, bands at 6 k-points): 1.8 min on 32 vCPUs (Intel Xeon).", "r²SCAN single point, 2 runs (70 atoms): 14 s (12 k-points) and 38 s (60 k-points) on 16 vCPUs (Intel Xeon).", "r²SCAN single point with band energies, 2 runs (70 atoms, 12 k-points): 32 s (bands at 39 k-points) and 52 s (bands at 65 k-points) on 16 vCPUs.", "r²SCAN+SOC single point with band energies (70 atoms, 12 k-points, with a search for the band edges over many further k-points): 43 s on 16 vCPUs (AMD EPYC).", "Together these used 1.8 vCPU-hours.", "Of these, the runs added for a study of the band edges with spin–orbit coupling (methods run: r²SCAN, r²SCAN+SOC) used 48 vCPU-minutes.", "A calculation may also rest on runs that weren't added for it."]}}